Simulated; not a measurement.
{"formula": "Ti4Fe3Ni", "space_group": "Pmmm", "property": "orbital make-up of the electronic states", "method": {"name": "r²SCAN, with Löwdin's projections of the states", "program": "our DFT code", "known_error": "In our tests on 61 crystals, our DFT code and VASP agreed within 0.05 eV on a centre and 1 point on a share nine times in ten, but another choice of orbitals often changes a share by 10 to 60% of itself, and typically moves a centre by 0.1 eV, or by 0.3 for an early metal's d and 0.7 for a metal's p."}, "notes": ["Our DFT code projects the states on free atoms' orbitals, made orthogonal by Löwdin's method, and our own script averages over energy, so counts and shares are approximate.", "A shell's centre is the mean energy of the middle 80% of its filled states, over all its element's atoms, and its marks are the means around their 10% and 90% points. Its count includes its share of the bonds, so a formally empty shell has one too.", "Energies are from the Fermi level, and states are counted down to −12 eV, or −17 for Ti 3d. A shell may have gaps between its marks, so its centre is a mean and needn't be a level. Weight in a distant band can pull a mark far out, and the centre too.", "Densities of states are of both spins, and are converged to about 5%, except beside narrow peaks and in dips. Those at the Fermi level are averaged over about 0.1 eV, so beside a steep edge they take in its tail.", "The rest of the states lies in shells that aren't named, such as most elements' outer s, or in no orbital, as between the atoms. Most metals' empty p shells aren't projected on, so their neighbours' counts and shares take in part of that weight.", "The remaining notes are on the crystal's structure and ground state.", "r²SCAN puts the magnetic metals Cr, Fe and Co too low in energy beside many of their compounds, so one that has been made can seem unstable, most of all where that element is among its competing phases.", "r²SCAN can give a metal moments that are too large, or that the real one lacks, and can choose the wrong order."], "values": {"filled_shells": {"Ti 3d": {"electrons_per_atom": 2.9, "centre_eV": -2.21, "lower_mark_eV": -3.9, "upper_mark_eV": -0.7}, "Fe 3d": {"electrons_per_atom": 6.9, "centre_eV": -1.96, "lower_mark_eV": -3.4, "upper_mark_eV": -0.7}, "Ni 3d": {"electrons_per_atom": 8.8, "centre_eV": -2.74, "lower_mark_eV": -3.7, "upper_mark_eV": -1.4}}, "states_at_the_fermi_level_per_eV_per_atom": 0.54, "mean_states_per_eV_per_atom_in_ranges_from_the_fermi_level": {"−1.5 to 0 eV": 1.03, "−0.3 to 0 eV": 0.59, "0 to 0.3 eV": 0.67, "0 to 1.5 eV": 0.98}, "shares_at_the_fermi_level_percent": {"Ti 3d": 41, "Fe 3d": 28, "Ni 3d": 10, "the rest": 20}, "states_at_the_fermi_level_per_eV_per_atom_of_its_element": {"Ti 3d": 0.44, "Fe 3d": 0.41, "Ni 3d": 0.44}}, "structure": {"cell": {"a": 2.996, "b": 4.214, "c": 8.4}, "sites": [["Ti", "1a", 0, 0, 0], ["Ti", "1c", 0, 0, 0.5], ["Ti", "2r", 0, 0.5, 0.2445], ["Fe", "1f", 0.5, 0.5, 0], ["Fe", "2s", 0.5, 0, 0.2539], ["Ni", "1h", 0.5, 0.5, 0.5]], "relaxed_in": "r²SCAN", "starting_structure": "a calculated one from the Alexandria database"}, "ground_state": {"method": "r²SCAN", "program": "our DFT code", "energy_above_hull_meV_per_atom": 17, "magnetic_order": "ferrimagnetic"}, "notes_on_the_results": {"notes": ["Within 1.5 eV of the Fermi level the density of states, per eV and atom and averaged over about 0.1 eV, is highest (1.83) at the lower end of that range. Within 1.5 eV of the Fermi level it is lowest (0.54) at the Fermi level."]}, "run_times": {"this_property": ["Our DFT code, r²SCAN single point with density of states (8 atoms, 540 k-points, 2,816-point k-mesh for the density of states, spin-polarised): 72 s on 16 vCPUs (AMD EPYC)."]}}